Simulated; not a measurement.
{"formula": "CsNiCl3", "space_group": "P6_3/mmc", "property": "phonon spectrum", "method": {"name": "harmonic phonons by finite displacements in r²SCAN+U+rVV10", "program": "The DFT code for the forces and phonopy 4.13 for the interpolation, with our own scripts for the force constants and sums", "known_error": "In our tests of r²SCAN on magnetic insulators, mostly with a U, the highest optical frequency at Γ, without any longitudinal shift, was typically 1% from the measured one and at worst 35% (17 crystals), and the entropy, which lacks the spins' part, up to 22% too low (4)."}, "notes": ["The force constants are from frozen waves at 6 distinct wavevectors, on a superlattice that is at least 11 Å across.", "Its magnetic state has less symmetry than its space group, as has any distortion that comes with it, which can split modes, and where it makes two kinds of one named point, the softer is listed.", "The LO–TO splitting is from Born charges and ε∞ found by perturbation theory with PBEsol+U, on the crystal as relaxed in PBEsol+U, with a U of 6.2 eV on Ni, so the longitudinal modes and the highest frequency are less sure than the rest.", "The sums over the modes are given whether or not the crystal survives to each temperature, and leave out anharmonicity, thermal expansion and the spins' part.", "An instability between the calculated wavevectors could be missed, as could a weak one to a uniform strain.", "The Debye temperature is that of a Debye spectrum with the same mean frequency, and can lie far from the usual one, which rests on the sound waves.", "The dispersion's lines are in the reciprocal axes of the conventional cell, and run from Γ up to the wave that doubles the primitive cell. A point with * is interpolated, which is least sure for the lowest branches, and can make a real mode imaginary. At ζ = 0 the longitudinal modes have their shift for that direction. The moments make some equivalent directions unlike. Each line is only one of those, and its indices don't say which.", "The remaining notes are on the crystal's structure and ground state.", "In our tests on five chlorides and bromides, the gap in r²SCAN with a U was up to 1.5 eV too narrow.", "r²SCAN+U+rVV10 can choose the wrong magnetic order, or give one to a crystal that really has none."], "structure": {"cell": {"a": 7.114, "c": 5.914}, "sites": [["Cs", "2c", "1/3", "2/3", 0.25], ["Ni", "2a", 0, 0, 0], ["Cl", "6h", 0.845, 0.69, 0.25]], "relaxed_in": "r²SCAN+U+rVV10 (U = 2.4 eV on Ni)", "starting_structure": "a measured one from the Crystallography Open Database"}, "values": {"has_imaginary_modes": false, "highest_frequency_cm-1": 284, "optical_frequencies_at_gamma_cm-1": [47, 56, 58, 58, 78, 78, 86, 135, 135, 140, 141, 141, 148, 148, 178, 178, 187, 196, 196, 198, 205, 205, 234, 254, 254, 271, 284], "frequencies_at_zone_boundary_cm-1": {"M": [31, 38, 42, 48, 50, 62, 72, 76, 78, 95, 135, 135, 141, 142, 144, 149, 157, 176, 181, 185, 193, 197, 205, 206, 208, 234, 254, 268, 271, 281], "A": [46, 46, 46, 46, 50, 50, 83, 83, 83, 83, 117, 117, 131, 131, 158, 158, 158, 158, 186, 186, 186, 186, 232, 232, 232, 232, 250, 250, 272, 272], "L": [46, 46, 53, 53, 65, 65, 82, 82, 87, 87, 123, 123, 130, 130, 156, 156, 159, 159, 185, 185, 192, 192, 231, 231, 239, 239, 243, 243, 261, 261]}, "dispersion_cm-1": {"(ζ, 0, 0)": {"ζ = 0": [0, 0, 0, 47, 56, 58, 58, 78, 86, 94, 135, 135, 140, 141, 141, 148, 148, 178, 182, 187, 196, 196, 198, 205, 205, 234, 254, 271, 278, 284], "ζ = 1/4*": [19, 24, 43, 46, 52, 56, 60, 77, 89, 92, 135, 135, 141, 142, 142, 149, 152, 177, 181, 186, 195, 197, 202, 205, 205, 234, 254, 269, 277, 281], "ζ = 1/2": [31, 38, 42, 48, 50, 62, 72, 76, 78, 95, 135, 135, 141, 142, 144, 149, 157, 176, 181, 185, 193, 197, 205, 206, 208, 234, 254, 268, 271, 281]}, "(ζ, ζ, 0)": {"ζ = 0": [0, 0, 0, 47, 56, 58, 58, 78, 86, 94, 135, 135, 140, 141, 141, 148, 148, 178, 182, 187, 196, 196, 198, 205, 205, 234, 254, 271, 278, 284], "ζ = 1/3*": [35, 43, 43, 51, 54, 54, 73, 75, 75, 97, 135, 135, 142, 142, 145, 153, 153, 178, 178, 184, 197, 200, 200, 205, 205, 234, 267, 268, 268, 272], "ζ = 1/2": [31, 38, 42, 48, 50, 62, 72, 76, 78, 95, 135, 135, 141, 142, 144, 149, 157, 176, 181, 185, 193, 197, 205, 206, 208, 234, 254, 268, 271, 281]}, "(0, 0, ζ)": {"ζ = 0": [0, 0, 0, 47, 58, 58, 65, 78, 78, 86, 135, 135, 140, 141, 141, 148, 148, 178, 178, 187, 196, 196, 205, 205, 234, 254, 254, 254, 271, 284], "ζ = 1/4*": [23, 23, 45, 48, 55, 55, 77, 77, 82, 96, 108, 108, 134, 145, 145, 168, 168, 171, 182, 182, 182, 182, 217, 217, 240, 247, 247, 255, 269, 280], "ζ = 1/2": [46, 46, 46, 46, 50, 50, 83, 83, 83, 83, 117, 117, 131, 131, 158, 158, 158, 158, 186, 186, 186, 186, 232, 232, 232, 232, 250, 250, 272, 272]}}, "density_of_states": {"bin_width_cm-1": 20, "percent_of_modes": [0, 3, 15, 9, 6, 4, 6, 11, 7, 13, 5, 7, 6, 8, 0]}, "mean_frequency_cm-1": 149, "mean_frequency_by_element_cm-1": {"Cs": 57, "Ni": 171, "Cl": 172}, "debye_temperature_of_the_mean_frequency_K": 286, "widest_gap_cm-1": 0, "zero_point_energy_meV_per_atom": 27.7, "vibrational_free_energy_meV_per_atom": {"50 K": 27, "100 K": 21, "200 K": -2, "298 K": -36, "600 K": -183, "1000 K": -439}, "vibrational_entropy_J_per_K_mol_atoms": {"50 K": 5.8, "100 K": 14.8, "200 K": 28.6, "298 K": 37.8, "600 K": 54.8, "1000 K": 67.4}, "isochoric_heat_capacity_J_per_K_mol_atoms": {"50 K": 9.0, "100 K": 17.0, "200 K": 22.3, "298 K": 23.7, "600 K": 24.6, "1000 K": 24.8}, "isochoric_specific_heat_at_298_K_J_per_g_K": 0.397, "mean_on_site_force_constant_N_per_m": {"Cs": 28, "Ni": 118, "Cl": 70}, "rms_displacement_along_one_axis_at_298_K_Å": {"Cs": 0.15, "Ni": 0.115, "Cl": 0.128}, "rms_displacement_along_one_axis_at_0_K_Å": {"Cs": 0.049, "Ni": 0.048, "Cl": 0.058}, "rms_displacement_by_axis_at_298_K_Å": {"Cs": {"c": 0.17, "perpendicular to c": 0.139}, "Ni": {"c": 0.107, "perpendicular to c": 0.119}, "Cl": {"c": 0.125, "perpendicular to c": 0.129}}}, "measured": ["Measured: highest zone-centre phonon 258.1 cm⁻¹ (powder, Raman at room temperature)."], "ground_state": {"method": "r²SCAN+U+rVV10", "program": "dft", "energy_above_hull_meV_per_atom": 0, "magnetic_order": "antiferromagnetic"}, "notes_on_the_results": {"notes": ["The optical frequencies at Γ are without the shift of the longitudinal modes, which takes none above the highest.", "The zone's boundary is listed only where a wave doubles the cell. The softest mode there has 50% of its kinetic energy on Cl, 29% on Ni and 21% on Cs, and moves the atoms mostly along c.", "The spectrum has no gap wider than 6 cm⁻¹.", "The forces are those of its calculated antiferromagnetic order at 0 K."]}, "run_times": {"this_property": ["r²SCAN+U+rVV10 single point, 49 runs (spin-polarised): from 14 s (20 atoms, 32 k-points) to 49 s (40 atoms, 16 k-points) on 16 vCPUs (AMD EPYC), summing to 25 min.", "PBEsol+U single point (20 atoms, 16 k-points, spin-polarised): 20 s on 4 vCPUs (AMD EPYC).", "PBEsol+U single point (20 atoms, 80 k-points, spin-polarised): 13 s on 16 vCPUs (AMD EPYC).", "PBEsol+U relaxation (20 atoms, 16 k-points, spin-polarised, 5 steps): 13 s on 16 vCPUs (AMD EPYC).", "PBEsol+U single point with band energies, 2 runs (20 atoms, 80 k-points, spin-polarised): 20 s (bands at 28 k-points) and 33 s (bands at 58 k-points) on 16 vCPUs (AMD EPYC).", "PBEsol+U DFPT permittivity and Born charges with their ground state (20 atoms, 16 k-points, 72-point k-mesh for the field's response in a reduced basis, spin-polarised): 4.0 min on 16 vCPUs (AMD EPYC).", "phonopy, phonon spectrum and thermal properties from given force constants (10 atoms): 3 s on 4 vCPUs (AMD EPYC).", "phonopy, phonon density of states from given force constants (10 atoms): 2 s on 4 vCPUs (AMD EPYC).", "phonopy, phonon dispersion from given force constants (10 atoms): 2 s on 4 vCPUs (AMD EPYC).", "Together these used 8.0 vCPU-hours."]}}